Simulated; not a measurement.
{"formula": "Rb2USe3S", "space_group": "Immm", "property": "Bader charges", "method": {"name": "r²SCAN+rVV10, with Bader's analysis of the density", "program": "our DFT code", "known_error": "In our tests on over 100 crystals, our DFT code's and VASP's mean charges of an element differed by 0.01 e in the median, and by about 0.3 e at most, in perchlorates, where our DFT code's match a calculation with all the electrons."}, "notes": ["A Bader charge is not an oxidation state: in a salt it's usually smaller, and in an alloy it also counts how the atoms share the space.", "Our own script averages the atoms' charges, and gives any maximum of the density on a bond between two like atoms of a non-metal or metalloid to those atoms.", "The values leave out spin–orbit coupling.", "The remaining notes are on the crystal's structure and ground state.", "With spin–orbit coupling a gap in r²SCAN+rVV10 is usually too narrow, so it needn't be nearer the real one than the gap without."], "caution": "The crystal's structure or ground state is in some doubt; see the notes after the results.", "structure": {"cell": {"a": 5.138, "b": 5.391, "c": 17.019}, "sites": [["Rb", "4i", 0, 0, 0.3552], ["U", "2a", 0, 0, 0], ["Se", "2d", 0.5, 0, 0.5], ["Se", "4i", 0, 0, 0.1526], ["S", "2b", 0, 0.5, 0.5]], "relaxed_in": "r²SCAN+rVV10", "starting_structure": "a calculated one from the Alexandria database"}, "values": {"mean_charges_e": {"Rb": 0.83, "U": 2.01, "Se": -0.9, "S": -0.96}, "mean_basin_volumes_Å3": {"Rb": 29.6, "U": 18.1, "Se": 41.6, "S": 29.6}}, "ground_state": {"method": "r²SCAN+rVV10", "program": "our DFT code", "energy_above_hull_meV_per_atom": 50, "magnetic_order": "none"}, "notes_on_the_results": {"notes": ["The remaining notes are on the crystal's structure and ground state.", "In r²SCAN+rVV10, a gap as narrow as this crystal's is often half the real one, or less.", "Spin–orbit coupling takes the ground state's density of states at the Fermi level from 0.00 to 0.06 per eV per atom."]}, "run_times": {"this_property": ["Our DFT code, r²SCAN+rVV10 single point with Bader charges (7 atoms, 200 k-points): 22 s on 4 vCPUs (AMD EPYC)."]}}